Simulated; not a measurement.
{"material": "amorphous Hf₀.₇Zn₀.₃O₁.₇ on 4H-SiC", "family": "amorphous insulators on GaN and silicon carbide", "design": {"channel": "4H-SiC", "host": "Hf", "guest": "Zn", "share": 0.3, "nitrogen": 0}, "what": "one periodic stack of amorphous Hf₀.₇Zn₀.₃O₁.₇ and 4H-SiC(0001), with two interfaces", "formula": "Hf26Zn11C120H24O75Si120", "method": "Quenched from the melt with the learned potential PET-MAD, and partly relaxed in r²SCAN with the channel's inner planes held. The barriers use this stack's line-up, HSE06 edges for the channel, and dielectric-dependent PBE0 edges for the vibrating glass. The channel is two mirrored halves, whose backs are capped with hydrogen and face each other across a gap.", "check_against_measurements": {"summary": "Barriers for holes were compared with 18 photoemission values from three groups, mostly of simple oxides on GaN. A change of insulator within one group's values was 0.63 eV off, against 1.03 eV for predicting no change, but among the metal oxides alone it was hardly better than predicting no change. Barriers for electrons failed the same check (1.6 eV off, no better than no change), and oxynitrides, the interface's own dipole and the other properties are unchecked.", "properties": {"barrier for holes": {"bar": "missed, with an error in a change of 0.63 eV, where 0.5 was allowed and predicting no change gives 1.03", "least_change_taken_as_resolved": "0.65 eV"}}, "failed": {"barrier for electrons": "an error in a change of 1.63 eV, against a bar of 0.50 and 1.60 for predicting no change"}}, "known_limit": "Against 12 measured cases on GaN and SiC, ten of this method's conduction edges were within about 0.8 eV, as often high as low. MgO's was about 3 eV too low, and that of an oxide of Al and Ti 1.5 eV too high. So a change in the barrier for electrons between insulators was no better than predicting none.", "caveats": ["By our own rule, a cell is partly crystallised if its cations' strongest Bragg peak is over half a perfect crystal's. Glassy ones have 0.15 to 0.4 of it, and some lie between.", "The hybrid's gaps of these glasses can miss those of real films by about 2 eV either way. Silica's is 9.9 eV against a measured 8.9 (Afanas'ev and Stesmans, 2000), and MgO's barriers on GaN are 2.3 eV for holes and 0.1 for electrons, against a measured 1.2 and 2.8 (Supardan and colleagues, 2019)."], "against_photoemission": "This very pair wasn't compared. In the check's HfO₂ on 4H-SiC, the insulator's conduction edge over the channel's valence edge is 0.23 eV above one group's measured value, and the barrier for holes is 0.57 eV above one group's measured value. This design may miss by another amount.", "quench_ps": 13.8, "partly_crystallised": false, "strongest_bragg_peak_of_the_cations": 0.337, "barriers_ev": {"electrons": 0.333, "holes": 2.107}, "r2scan_gap_at_one_k_point_ev": 2.679, "largest_force_left_ev_angstrom": 0.111, "structure_from_learned_potential": {"lattice_angstrom": [[9.228, 5.328, 0.0], [-9.228, 5.328, 0.0], [0.0, 0.0, 44.002]], "sites_fractional": [["Si", 0.0011, 0.5047, 0.6213], ["Si", 0.1675, 0.8365, 0.6223], ["Si", 0.0036, 0.0039, 0.624], ["Si", 0.1669, 0.3362, 0.6224], ["Si", 0.3316, 0.6695, 0.6227], ["Si", 0.3367, 0.1678, 0.6235], ["Si", 0.5011, 0.4957, 0.6238], ["Si", 0.6663, 0.8355, 0.624], ["Si", 0.5015, 0.0013, 0.6223], ["Si", 0.6704, 0.3378, 0.6207], ["Si", 0.8343, 0.6725, 0.6235], ["Si", 0.835, 0.1713, 0.6223], ["C", 0.1675, 0.6704, 0.6079], ["C", 0.3349, 0.002, 0.6085], ["C", 0.1695, 0.1691, 0.6094], ["C", 0.3355, 0.502, 0.6093], ["C", 0.5008, 0.8343, 0.6087], ["C", 0.5006, 0.3324, 0.6081], ["C", 0.665, 0.6675, 0.6096], ["C", 0.8353, 0.0024, 0.6096], ["C", 0.6684, 0.1687, 0.608], ["C", 0.8354, 0.5062, 0.6078], ["C", 0.0013, 0.8377, 0.6087], ["C", 0.001, 0.3362, 0.608], ["Si", 0.1669, 0.6675, 0.5653], ["Si", 0.3336, 0.0005, 0.5656], ["Si", 0.1671, 0.1668, 0.566], ["Si", 0.334, 0.5004, 0.566], ["Si", 0.5002, 0.8332, 0.5658], ["Si", 0.4996, 0.333, 0.5654], ["Si", 0.666, 0.6667, 0.5662], ["Si", 0.8337, 0.0001, 0.566], ["Si", 0.6669, 0.1667, 0.5653], ["Si", 0.8337, 0.5016, 0.5653], ["Si", 1.0, 0.8341, 0.5658], ["Si", 0.0, 0.3336, 0.5653], ["C", 0.1667, 0.5, 0.5514], ["C", 0.3333, 0.8333, 0.5514], ["C", 0.1667, 1.0, 0.5514], ["C", 0.3333, 0.3333, 0.5514], ["C", 0.5, 0.6667, 0.5514], ["C", 0.5, 0.1667, 0.5514], ["C", 0.6667, 0.5, 0.5514], ["C", 0.8333, 0.8333, 0.5514], ["C", 0.6667, 1.0, 0.5514], ["C", 0.8333, 0.3333, 0.5514], ["C", 0.0, 0.6667, 0.5514], ["C", 0.0, 0.1667, 0.5514], ["Si", 0.1667, 0.5, 0.5083], ["Si", 0.3333, 0.8333, 0.5083], ["Si", 0.1667, 1.0, 0.5083], ["Si", 0.3333, 0.3333, 0.5083], ["Si", 0.5, 0.6667, 0.5083], ["Si", 0.5, 0.1667, 0.5083], ["Si", 0.6667, 0.5, 0.5083], ["Si", 0.8333, 0.8333, 0.5083], ["Si", 0.6667, 1.0, 0.5083], ["Si", 0.8333, 0.3333, 0.5083], ["Si", 0.0, 0.6667, 0.5083], ["Si", 0.0, 0.1667, 0.5083], ["C", 0.1667, 0.6667, 0.494], ["C", 0.3333, 0.0, 0.494], ["C", 0.1667, 0.1667, 0.494], ["C", 0.3333, 0.5, 0.494], ["C", 0.5, 0.8333, 0.494], ["C", 0.5, 0.3333, 0.494], ["C", 0.6667, 0.6667, 0.494], ["C", 0.8333, 0.0, 0.494], ["C", 0.6667, 0.1667, 0.494], ["C", 0.8333, 0.5, 0.494], ["C", 0.0, 0.8333, 0.494], ["C", 0.0, 0.3333, 0.494], ["Si", 0.1667, 0.6667, 0.4511], ["Si", 0.3333, 0.0, 0.4511], ["Si", 0.1667, 0.1667, 0.4511], ["Si", 0.3333, 0.5, 0.4511], ["Si", 0.5, 0.8333, 0.4511], ["Si", 0.5, 0.3333, 0.4511], ["Si", 0.6667, 0.6667, 0.4511], ["Si", 0.8333, 0.0, 0.4511], ["Si", 0.6667, 0.1667, 0.4511], ["Si", 0.8333, 0.5, 0.4511], ["Si", 0.0, 0.8333, 0.4511], ["Si", 0.0, 0.3333, 0.4511], ["C", 1.0, 0.5, 0.4369], ["C", 0.1667, 0.8333, 0.4369], ["C", 0.0, 0.0, 0.4369], ["C", 0.1667, 0.3333, 0.4369], ["C", 0.3333, 0.6667, 0.4369], ["C", 0.3333, 0.1667, 0.4369], ["C", 0.5, 0.5, 0.4369], ["C", 0.6667, 0.8333, 0.4369], ["C", 0.5, 1.0, 0.4369], ["C", 0.6667, 0.3333, 0.4369], ["C", 0.8333, 0.6667, 0.4369], ["C", 0.8333, 0.1667, 0.4369], ["Si", 1.0, 0.5, 0.3939], ["Si", 0.1667, 0.8333, 0.3939], ["Si", 0.0, 0.0, 0.3939], ["Si", 0.1667, 0.3333, 0.3939], ["Si", 0.3333, 0.6667, 0.3939], ["Si", 0.3333, 0.1667, 0.3939], ["Si", 0.5, 0.5, 0.3939], ["Si", 0.6667, 0.8333, 0.3939], ["Si", 0.5, 1.0, 0.3939], ["Si", 0.6667, 0.3333, 0.3939], ["Si", 0.8333, 0.6667, 0.3939], ["Si", 0.8333, 0.1667, 0.3939], ["C", 0.1667, 0.6667, 0.3796], ["C", 0.3333, 0.0, 0.3796], ["C", 0.1667, 0.1667, 0.3796], ["C", 0.3333, 0.5, 0.3796], ["C", 0.5, 0.8333, 0.3796], ["C", 0.5, 0.3333, 0.3796], ["C", 0.6667, 0.6667, 0.3796], ["C", 0.8333, 0.0, 0.3796], ["C", 0.6667, 0.1667, 0.3796], ["C", 0.8333, 0.5, 0.3796], ["C", 0.0, 0.8333, 0.3796], ["C", 0.0, 0.3333, 0.3796], ["H", 0.1667, 0.6667, 0.3553], ["H", 0.3333, 0.0, 0.3553], ["H", 0.1667, 0.1667, 0.3553], ["H", 0.3333, 0.5, 0.3553], ["H", 0.5, 0.8333, 0.3553], ["H", 0.5, 0.3333, 0.3553], ["H", 0.6667, 0.6667, 0.3553], ["H", 0.8333, 0.0, 0.3553], ["H", 0.6667, 0.1667, 0.3553], ["H", 0.8333, 0.5, 0.3553], ["H", 0.0, 0.8333, 0.3553], ["H", 0.0, 0.3333, 0.3553], ["Si", 0.0017, 0.5026, 1.0], ["Si", 0.1702, 0.8388, 0.9985], ["Si", 0.0006, 0.0026, 0.9986], ["Si", 0.1665, 0.3356, 0.9984], ["Si", 0.3348, 0.6708, 0.9994], ["Si", 0.3281, 0.1658, 0.0025], ["Si", 0.4965, 0.5021, 0.9985], ["Si", 0.6678, 0.8399, 0.9992], ["Si", 0.5053, 0.0086, 0.0007], ["Si", 0.6651, 0.3372, 0.0011], ["Si", 0.8326, 0.6693, 0.9981], ["Si", 0.8353, 0.1719, 0.0008], ["C", 0.1676, 0.671, 0.0132], ["C", 0.3346, 0.0015, 0.0147], ["C", 0.1627, 0.1677, 0.0146], ["C", 0.3333, 0.5037, 0.0137], ["C", 0.5014, 0.8381, 0.0138], ["C", 0.4977, 0.3359, 0.0142], ["C", 0.6662, 0.6695, 0.0124], ["C", 0.8352, 0.0031, 0.0139], ["C", 0.6688, 0.1729, 0.0151], ["C", 0.8338, 0.5041, 0.0136], ["C", 0.0005, 0.8349, 0.0126], ["C", 0.0019, 0.3374, 0.0142], ["Si", 0.1669, 0.6675, 0.0567], ["Si", 0.3333, 0.9996, 0.0574], ["Si", 0.1652, 0.1667, 0.0572], ["Si", 0.3334, 0.5006, 0.0567], ["Si", 0.5003, 0.8339, 0.057], ["Si", 0.4996, 0.3341, 0.0573], ["Si", 0.6666, 0.6671, 0.0564], ["Si", 0.834, 0.0004, 0.0569], ["Si", 0.6669, 0.1678, 0.0576], ["Si", 0.8336, 0.5011, 0.057], ["Si", 0.0, 0.8334, 0.0565], ["Si", 0.0007, 0.3342, 0.0571], ["C", 0.1667, 0.5, 0.0714], ["C", 0.3333, 0.8333, 0.0714], ["C", 0.1667, 1.0, 0.0714], ["C", 0.3333, 0.3333, 0.0714], ["C", 0.5, 0.6667, 0.0714], ["C", 0.5, 0.1667, 0.0714], ["C", 0.6667, 0.5, 0.0714], ["C", 0.8333, 0.8333, 0.0714], ["C", 0.6667, 1.0, 0.0714], ["C", 0.8333, 0.3333, 0.0714], ["C", 0.0, 0.6667, 0.0714], ["C", 0.0, 0.1667, 0.0714], ["Si", 0.1667, 0.5, 0.1144], ["Si", 0.3333, 0.8333, 0.1144], ["Si", 0.1667, 1.0, 0.1144], ["Si", 0.3333, 0.3333, 0.1144], ["Si", 0.5, 0.6667, 0.1144], ["Si", 0.5, 0.1667, 0.1144], ["Si", 0.6667, 0.5, 0.1144], ["Si", 0.8333, 0.8333, 0.1144], ["Si", 0.6667, 1.0, 0.1144], ["Si", 0.8333, 0.3333, 0.1144], ["Si", 0.0, 0.6667, 0.1144], ["Si", 0.0, 0.1667, 0.1144], ["C", 0.1667, 0.6667, 0.1288], ["C", 0.3333, 0.0, 0.1288], ["C", 0.1667, 0.1667, 0.1288], ["C", 0.3333, 0.5, 0.1288], ["C", 0.5, 0.8333, 0.1288], ["C", 0.5, 0.3333, 0.1288], ["C", 0.6667, 0.6667, 0.1288], ["C", 0.8333, 0.0, 0.1288], ["C", 0.6667, 0.1667, 0.1288], ["C", 0.8333, 0.5, 0.1288], ["C", 0.0, 0.8333, 0.1288], ["C", 0.0, 0.3333, 0.1288], ["Si", 0.1667, 0.6667, 0.1717], ["Si", 0.3333, 0.0, 0.1717], ["Si", 0.1667, 0.1667, 0.1717], ["Si", 0.3333, 0.5, 0.1717], ["Si", 0.5, 0.8333, 0.1717], ["Si", 0.5, 0.3333, 0.1717], ["Si", 0.6667, 0.6667, 0.1717], ["Si", 0.8333, 0.0, 0.1717], ["Si", 0.6667, 0.1667, 0.1717], ["Si", 0.8333, 0.5, 0.1717], ["Si", 0.0, 0.8333, 0.1717], ["Si", 0.0, 0.3333, 0.1717], ["C", 1.0, 0.5, 0.1858], ["C", 0.1667, 0.8333, 0.1858], ["C", 0.0, 0.0, 0.1858], ["C", 0.1667, 0.3333, 0.1858], ["C", 0.3333, 0.6667, 0.1858], ["C", 0.3333, 0.1667, 0.1858], ["C", 0.5, 0.5, 0.1858], ["C", 0.6667, 0.8333, 0.1858], ["C", 0.5, 1.0, 0.1858], ["C", 0.6667, 0.3333, 0.1858], ["C", 0.8333, 0.6667, 0.1858], ["C", 0.8333, 0.1667, 0.1858], ["Si", 1.0, 0.5, 0.2289], ["Si", 0.1667, 0.8333, 0.2289], ["Si", 0.0, 0.0, 0.2289], ["Si", 0.1667, 0.3333, 0.2289], ["Si", 0.3333, 0.6667, 0.2289], ["Si", 0.3333, 0.1667, 0.2289], ["Si", 0.5, 0.5, 0.2289], ["Si", 0.6667, 0.8333, 0.2289], ["Si", 0.5, 1.0, 0.2289], ["Si", 0.6667, 0.3333, 0.2289], ["Si", 0.8333, 0.6667, 0.2289], ["Si", 0.8333, 0.1667, 0.2289], ["C", 0.1667, 0.6667, 0.2432], ["C", 0.3333, 0.0, 0.2432], ["C", 0.1667, 0.1667, 0.2432], ["C", 0.3333, 0.5, 0.2432], ["C", 0.5, 0.8333, 0.2432], ["C", 0.5, 0.3333, 0.2432], ["C", 0.6667, 0.6667, 0.2432], ["C", 0.8333, 0.0, 0.2432], ["C", 0.6667, 0.1667, 0.2432], ["C", 0.8333, 0.5, 0.2432], ["C", 0.0, 0.8333, 0.2432], ["C", 0.0, 0.3333, 0.2432], ["H", 0.1667, 0.6667, 0.2675], ["H", 0.3333, 0.0, 0.2675], ["H", 0.1667, 0.1667, 0.2675], ["H", 0.3333, 0.5, 0.2675], ["H", 0.5, 0.8333, 0.2675], ["H", 0.5, 0.3333, 0.2675], ["H", 0.6667, 0.6667, 0.2675], ["H", 0.8333, 0.0, 0.2675], ["H", 0.6667, 0.1667, 0.2675], ["H", 0.8333, 0.5, 0.2675], ["H", 0.0, 0.8333, 0.2675], ["H", 0.0, 0.3333, 0.2675], ["O", 0.0057, 0.3355, 0.867], ["O", 0.3939, 0.1906, 0.9122], ["Hf", 0.1707, 0.0741, 0.8068], ["Hf", 0.5229, 0.295, 0.6932], ["O", 0.9875, 0.8657, 0.908], ["Hf", 0.84, 0.5421, 0.8066], ["O", 0.1686, 0.3361, 0.962], ["Zn", 0.4969, 0.7225, 0.7397], ["O", 0.3733, 0.7722, 0.7706], ["O", 0.4832, 0.1129, 0.8616], ["O", 0.0056, 0.881, 0.7154], ["Hf", 0.5113, 0.6132, 0.8756], ["O", 0.9061, 0.7144, 0.8366], ["O", 0.8382, 0.1799, 0.6601], ["O", 0.7201, 0.4796, 0.7086], ["O", 0.8263, 0.1719, 0.9643], ["O", 0.0129, 0.013, 0.6622], ["O", 0.7603, 0.3838, 0.8382], ["O", 0.8051, 0.447, 0.7633], ["Hf", 0.9826, 0.136, 0.8734], ["O", 0.8311, 0.0112, 0.7066], ["O", 0.5964, 0.6441, 0.8287], ["O", 0.1839, 0.7035, 0.8604], ["O", 0.6757, 0.7043, 0.7252], ["O", 0.9165, 0.2555, 0.78], ["Hf", 0.8019, 0.8216, 0.8166], ["O", 0.2413, 0.9085, 0.8996], ["Hf", 0.7249, 0.0792, 0.7821], ["Hf", 0.6887, 0.0905, 0.9307], ["Zn", 0.8535, 0.3786, 0.8749], ["O", 0.5073, 0.9286, 0.9086], ["O", 0.042, 0.5976, 0.7936], ["O", 0.8341, 0.6925, 0.6601], ["Hf", 0.6612, 0.5282, 0.7497], ["O", 0.8622, 0.9625, 0.8488], ["O", 0.2507, 0.8453, 0.7151], ["O", 0.7564, 0.2886, 0.9127], ["Hf", 0.8529, 0.4103, 0.6919], ["Hf", 0.4565, 0.7362, 0.8106], ["O", 0.7022, 0.1114, 0.8235], ["O", 0.5586, 0.1182, 0.7765], ["O", 0.0029, 0.9891, 0.9605], ["Zn", 0.2043, 0.7757, 0.8045], ["O", 0.6629, 0.8678, 0.7913], ["Hf", 0.999, 0.4557, 0.7551], ["Hf", 0.8127, 0.8453, 0.9309], ["O", 0.3189, 0.6642, 0.6597], ["O", 0.17, 0.9733, 0.8464], ["Hf", 0.185, 0.0207, 0.9316], ["Zn", 0.3595, 0.8476, 0.9419], ["Hf", 0.4332, 0.4231, 0.8128], ["Zn", 0.1801, 0.6753, 0.6884], ["Zn", 0.1078, 0.3346, 0.8055], ["O", 0.51, 0.0001, 0.6592], ["Hf", 0.3287, 0.1814, 0.8701], ["Hf", 0.8141, 0.8156, 0.6923], ["Hf", 0.0454, 0.7742, 0.8746], ["O", 0.5188, 0.0215, 0.9634], ["Zn", 0.188, 0.5206, 0.866], ["O", 0.1701, 0.8435, 0.6595], ["Hf", 0.2021, 0.9855, 0.6935], ["O", 0.3427, 0.1616, 0.6616], ["O", 0.6088, 0.4168, 0.7964], ["O", 0.4787, 0.5534, 0.7725], ["O", 0.3268, 0.5436, 0.8979], ["O", 0.8184, 0.693, 0.7789], ["O", 0.444, 0.4014, 0.8609], ["O", 0.3364, 0.6757, 0.9619], ["O", 0.1301, 0.2062, 0.8359], ["O", 0.8287, 0.6638, 0.9592], ["O", 0.3924, 0.8851, 0.822], ["Hf", 0.6562, 0.0299, 0.6905], ["O", 0.6737, 0.8491, 0.6618], ["O", 0.314, 0.1555, 0.9656], ["O", 0.9562, 0.3143, 0.7153], ["O", 0.6743, 0.6912, 0.9031], ["O", 0.3051, 0.5261, 0.8255], ["O", 0.1736, 0.2114, 0.7166], ["O", 0.4921, 0.4688, 0.661], ["O", 0.4854, 0.492, 0.9608], ["O", 0.9696, 0.9726, 0.7892], ["O", 0.0158, 0.5725, 0.7176], ["O", 0.262, 0.2734, 0.7836], ["Zn", 0.3544, 0.5157, 0.6774], ["O", 0.5583, 0.9347, 0.7298], ["Hf", 0.0138, 0.1909, 0.6912], ["Hf", 0.3924, 0.8952, 0.8701], ["O", 0.6785, 0.3485, 0.6575], ["O", 0.6619, 0.3482, 0.9631], ["O", 0.1767, 0.4568, 0.768], ["O", 0.3363, 0.5625, 0.7174], ["O", 0.6787, 0.8539, 0.9619], ["Hf", 0.8409, 0.4896, 0.9372], ["Hf", 0.5809, 0.2065, 0.8214], ["Hf", 0.3866, 0.9531, 0.7492], ["O", 0.3861, 0.2059, 0.8215], ["O", 0.9986, 0.5091, 0.6583], ["O", 0.6652, 0.2131, 0.7044], ["O", 0.4721, 0.385, 0.7281], ["O", 0.1875, 0.8584, 0.9606], ["O", 0.1611, 0.337, 0.6598], ["Hf", 0.2933, 0.3897, 0.7438], ["O", 0.4932, 0.7786, 0.8576], ["O", 0.2073, 0.9344, 0.7767], ["O", 0.8265, 0.0305, 0.9092], ["Zn", 0.4774, 0.3208, 0.9448], ["Zn", 0.3095, 0.4995, 0.941], ["Zn", 0.997, 0.8523, 0.7581], ["O", 0.1477, 0.1425, 0.8959], ["O", 0.386, 0.1106, 0.7181], ["O", 0.9946, 0.5046, 0.9623], ["O", 0.9225, 0.5758, 0.8961]]}, "structure_after_r2scan": {"lattice_angstrom": [[9.228, 5.328, 0.0], [-9.228, 5.328, 0.0], [0.0, 0.0, 44.002]], "sites_fractional": [["Si", 0.9998, 0.5015, 0.6214], ["Si", 0.1659, 0.8332, 0.6219], ["Si", 0.0023, 0.9997, 0.6236], ["Si", 0.1655, 0.3327, 0.6226], ["Si", 0.3303, 0.666, 0.6232], ["Si", 0.3353, 0.1646, 0.6235], ["Si", 0.5, 0.493, 0.6242], ["Si", 0.6647, 0.8316, 0.624], ["Si", 0.4999, 0.9979, 0.6225], ["Si", 0.669, 0.3341, 0.621], ["Si", 0.8329, 0.6686, 0.6234], ["Si", 0.8332, 0.1674, 0.6224], ["C", 0.1664, 0.6673, 0.6081], ["C", 0.3339, 0.9993, 0.6086], ["C", 0.1683, 0.1663, 0.6094], ["C", 0.3342, 0.4992, 0.6095], ["C", 0.4993, 0.8312, 0.609], ["C", 0.4999, 0.33, 0.6084], ["C", 0.664, 0.6646, 0.6097], ["C", 0.8339, 0.9992, 0.6097], ["C", 0.6669, 0.1655, 0.6081], ["C", 0.834, 0.5026, 0.608], ["C", 0.9997, 0.834, 0.6086], ["C", 0.9996, 0.3332, 0.6083], ["Si", 0.1667, 0.6669, 0.5654], ["Si", 0.3336, 0.0001, 0.5656], ["Si", 0.167, 0.1663, 0.566], ["Si", 0.3338, 0.5, 0.5661], ["Si", 0.4999, 0.8325, 0.5659], ["Si", 0.4995, 0.3326, 0.5656], ["Si", 0.6657, 0.6661, 0.5662], ["Si", 0.8334, 0.9996, 0.5661], ["Si", 0.6667, 0.1662, 0.5654], ["Si", 0.8335, 0.501, 0.5654], ["Si", 0.9997, 0.8335, 0.5657], ["Si", 0.9998, 0.3331, 0.5654], ["C", 0.1667, 0.5, 0.5514], ["C", 0.3333, 0.8333, 0.5514], ["C", 0.1667, 1.0, 0.5514], ["C", 0.3333, 0.3333, 0.5514], ["C", 0.5, 0.6667, 0.5514], ["C", 0.5, 0.1667, 0.5514], ["C", 0.6667, 0.5, 0.5514], ["C", 0.8333, 0.8333, 0.5514], ["C", 0.6667, 1.0, 0.5514], ["C", 0.8333, 0.3333, 0.5514], ["C", 0.0, 0.6667, 0.5514], ["C", 0.0, 0.1667, 0.5514], ["Si", 0.1667, 0.5, 0.5083], ["Si", 0.3333, 0.8333, 0.5083], ["Si", 0.1667, 1.0, 0.5083], ["Si", 0.3333, 0.3333, 0.5083], ["Si", 0.5, 0.6667, 0.5083], ["Si", 0.5, 0.1667, 0.5083], ["Si", 0.6667, 0.5, 0.5083], ["Si", 0.8333, 0.8333, 0.5083], ["Si", 0.6667, 1.0, 0.5083], ["Si", 0.8333, 0.3333, 0.5083], ["Si", 0.0, 0.6667, 0.5083], ["Si", 0.0, 0.1667, 0.5083], ["C", 0.1667, 0.6667, 0.494], ["C", 0.3333, 0.0, 0.494], ["C", 0.1667, 0.1667, 0.494], ["C", 0.3333, 0.5, 0.494], ["C", 0.5, 0.8333, 0.494], ["C", 0.5, 0.3333, 0.494], ["C", 0.6667, 0.6667, 0.494], ["C", 0.8333, 0.0, 0.494], ["C", 0.6667, 0.1667, 0.494], ["C", 0.8333, 0.5, 0.494], ["C", 0.0, 0.8333, 0.494], ["C", 0.0, 0.3333, 0.494], ["Si", 0.1667, 0.6667, 0.4511], ["Si", 0.3333, 0.0, 0.4511], ["Si", 0.1667, 0.1667, 0.4511], ["Si", 0.3333, 0.5, 0.4511], ["Si", 0.5, 0.8333, 0.4511], ["Si", 0.5, 0.3333, 0.4511], ["Si", 0.6667, 0.6667, 0.4511], ["Si", 0.8333, 0.0, 0.4511], ["Si", 0.6667, 0.1667, 0.4511], ["Si", 0.8333, 0.5, 0.4511], ["Si", 0.0, 0.8333, 0.4511], ["Si", 0.0, 0.3333, 0.4511], ["C", 1.0, 0.5, 0.4369], ["C", 0.1667, 0.8333, 0.4369], ["C", 0.0, 0.0, 0.4369], ["C", 0.1667, 0.3333, 0.4369], ["C", 0.3333, 0.6667, 0.4369], ["C", 0.3333, 0.1667, 0.4369], ["C", 0.5, 0.5, 0.4369], ["C", 0.6667, 0.8333, 0.4369], ["C", 0.5, 1.0, 0.4369], ["C", 0.6667, 0.3333, 0.4369], ["C", 0.8333, 0.6667, 0.4369], ["C", 0.8333, 0.1667, 0.4369], ["Si", 1.0, 0.5, 0.3939], ["Si", 0.1667, 0.8333, 0.3939], ["Si", 0.0, 0.0, 0.3939], ["Si", 0.1667, 0.3333, 0.3939], ["Si", 0.3333, 0.6667, 0.3939], ["Si", 0.3333, 0.1667, 0.3939], ["Si", 0.5, 0.5, 0.3939], ["Si", 0.6667, 0.8333, 0.3939], ["Si", 0.5, 1.0, 0.3939], ["Si", 0.6667, 0.3333, 0.3939], ["Si", 0.8333, 0.6667, 0.3939], ["Si", 0.8333, 0.1667, 0.3939], ["C", 0.1667, 0.6667, 0.3796], ["C", 0.3333, 0.0, 0.3796], ["C", 0.1667, 0.1667, 0.3796], ["C", 0.3333, 0.5, 0.3796], ["C", 0.5, 0.8333, 0.3796], ["C", 0.5, 0.3333, 0.3796], ["C", 0.6667, 0.6667, 0.3796], ["C", 0.8333, 0.0, 0.3796], ["C", 0.6667, 0.1667, 0.3796], ["C", 0.8333, 0.5, 0.3796], ["C", 0.0, 0.8333, 0.3796], ["C", 0.0, 0.3333, 0.3796], ["H", 0.1667, 0.6667, 0.3553], ["H", 0.3333, 0.0, 0.3553], ["H", 0.1667, 0.1667, 0.3553], ["H", 0.3333, 0.5, 0.3553], ["H", 0.5, 0.8333, 0.3553], ["H", 0.5, 0.3333, 0.3553], ["H", 0.6667, 0.6667, 0.3553], ["H", 0.8333, 0.0, 0.3553], ["H", 0.6667, 0.1667, 0.3553], ["H", 0.8333, 0.5, 0.3553], ["H", 0.0, 0.8333, 0.3553], ["H", 0.0, 0.3333, 0.3553], ["Si", 0.0003, 0.499, 0.0002], ["Si", 0.17, 0.8354, 0.999], ["Si", 0.0001, 0.9988, 0.9987], ["Si", 0.1653, 0.3324, 0.9987], ["Si", 0.3336, 0.6666, 0.9998], ["Si", 0.3272, 0.1629, 0.0025], ["Si", 0.4958, 0.4985, 0.999], ["Si", 0.6675, 0.8361, 0.9993], ["Si", 0.5047, 0.005, 0.0008], ["Si", 0.6638, 0.3336, 0.0014], ["Si", 0.832, 0.6651, 0.9986], ["Si", 0.8343, 0.1681, 0.001], ["C", 0.1667, 0.6676, 0.0134], ["C", 0.3346, 0.9992, 0.0148], ["C", 0.1621, 0.165, 0.0147], ["C", 0.3324, 0.5004, 0.014], ["C", 0.5008, 0.8347, 0.0138], ["C", 0.4968, 0.3327, 0.0144], ["C", 0.6658, 0.6665, 0.0127], ["C", 0.8347, 0.0, 0.014], ["C", 0.6681, 0.1698, 0.0152], ["C", 0.833, 0.5006, 0.014], ["C", 0.0001, 0.8317, 0.0128], ["C", 0.0007, 0.3343, 0.0143], ["Si", 0.1666, 0.6669, 0.0568], ["Si", 0.3334, 0.9993, 0.0574], ["Si", 0.1649, 0.1662, 0.0572], ["Si", 0.3331, 0.4999, 0.0568], ["Si", 0.5002, 0.8333, 0.0569], ["Si", 0.4993, 0.3334, 0.0573], ["Si", 0.6664, 0.6666, 0.0565], ["Si", 0.8341, 0.9999, 0.0569], ["Si", 0.6668, 0.1673, 0.0576], ["Si", 0.8334, 0.5004, 0.0571], ["Si", 1.0, 0.8328, 0.0565], ["Si", 0.0004, 0.3336, 0.057], ["C", 0.1667, 0.5, 0.0714], ["C", 0.3333, 0.8333, 0.0714], ["C", 0.1667, 1.0, 0.0714], ["C", 0.3333, 0.3333, 0.0714], ["C", 0.5, 0.6667, 0.0714], ["C", 0.5, 0.1667, 0.0714], ["C", 0.6667, 0.5, 0.0714], ["C", 0.8333, 0.8333, 0.0714], ["C", 0.6667, 1.0, 0.0714], ["C", 0.8333, 0.3333, 0.0714], ["C", 0.0, 0.6667, 0.0714], ["C", 0.0, 0.1667, 0.0714], ["Si", 0.1667, 0.5, 0.1144], ["Si", 0.3333, 0.8333, 0.1144], ["Si", 0.1667, 1.0, 0.1144], ["Si", 0.3333, 0.3333, 0.1144], ["Si", 0.5, 0.6667, 0.1144], ["Si", 0.5, 0.1667, 0.1144], ["Si", 0.6667, 0.5, 0.1144], ["Si", 0.8333, 0.8333, 0.1144], ["Si", 0.6667, 1.0, 0.1144], ["Si", 0.8333, 0.3333, 0.1144], ["Si", 0.0, 0.6667, 0.1144], ["Si", 0.0, 0.1667, 0.1144], ["C", 0.1667, 0.6667, 0.1288], ["C", 0.3333, 0.0, 0.1288], ["C", 0.1667, 0.1667, 0.1288], ["C", 0.3333, 0.5, 0.1288], ["C", 0.5, 0.8333, 0.1288], ["C", 0.5, 0.3333, 0.1288], ["C", 0.6667, 0.6667, 0.1288], ["C", 0.8333, 0.0, 0.1288], ["C", 0.6667, 0.1667, 0.1288], ["C", 0.8333, 0.5, 0.1288], ["C", 0.0, 0.8333, 0.1288], ["C", 0.0, 0.3333, 0.1288], ["Si", 0.1667, 0.6667, 0.1717], ["Si", 0.3333, 0.0, 0.1717], ["Si", 0.1667, 0.1667, 0.1717], ["Si", 0.3333, 0.5, 0.1717], ["Si", 0.5, 0.8333, 0.1717], ["Si", 0.5, 0.3333, 0.1717], ["Si", 0.6667, 0.6667, 0.1717], ["Si", 0.8333, 0.0, 0.1717], ["Si", 0.6667, 0.1667, 0.1717], ["Si", 0.8333, 0.5, 0.1717], ["Si", 0.0, 0.8333, 0.1717], ["Si", 0.0, 0.3333, 0.1717], ["C", 1.0, 0.5, 0.1858], ["C", 0.1667, 0.8333, 0.1858], ["C", 0.0, 0.0, 0.1858], ["C", 0.1667, 0.3333, 0.1858], ["C", 0.3333, 0.6667, 0.1858], ["C", 0.3333, 0.1667, 0.1858], ["C", 0.5, 0.5, 0.1858], ["C", 0.6667, 0.8333, 0.1858], ["C", 0.5, 1.0, 0.1858], ["C", 0.6667, 0.3333, 0.1858], ["C", 0.8333, 0.6667, 0.1858], ["C", 0.8333, 0.1667, 0.1858], ["Si", 1.0, 0.5, 0.2289], ["Si", 0.1667, 0.8333, 0.2289], ["Si", 0.0, 0.0, 0.2289], ["Si", 0.1667, 0.3333, 0.2289], ["Si", 0.3333, 0.6667, 0.2289], ["Si", 0.3333, 0.1667, 0.2289], ["Si", 0.5, 0.5, 0.2289], ["Si", 0.6667, 0.8333, 0.2289], ["Si", 0.5, 1.0, 0.2289], ["Si", 0.6667, 0.3333, 0.2289], ["Si", 0.8333, 0.6667, 0.2289], ["Si", 0.8333, 0.1667, 0.2289], ["C", 0.1667, 0.6667, 0.2432], ["C", 0.3333, 0.0, 0.2432], ["C", 0.1667, 0.1667, 0.2432], ["C", 0.3333, 0.5, 0.2432], ["C", 0.5, 0.8333, 0.2432], ["C", 0.5, 0.3333, 0.2432], ["C", 0.6667, 0.6667, 0.2432], ["C", 0.8333, 0.0, 0.2432], ["C", 0.6667, 0.1667, 0.2432], ["C", 0.8333, 0.5, 0.2432], ["C", 0.0, 0.8333, 0.2432], ["C", 0.0, 0.3333, 0.2432], ["H", 0.1667, 0.6667, 0.2675], ["H", 0.3333, 0.0, 0.2675], ["H", 0.1667, 0.1667, 0.2675], ["H", 0.3333, 0.5, 0.2675], ["H", 0.5, 0.8333, 0.2675], ["H", 0.5, 0.3333, 0.2675], ["H", 0.6667, 0.6667, 0.2675], ["H", 0.8333, 0.0, 0.2675], ["H", 0.6667, 0.1667, 0.2675], ["H", 0.8333, 0.5, 0.2675], ["H", 0.0, 0.8333, 0.2675], ["H", 0.0, 0.3333, 0.2675], ["O", 0.0018, 0.3118, 0.8693], ["O", 0.3996, 0.1813, 0.9131], ["Hf", 0.1704, 0.0482, 0.8066], ["Hf", 0.5208, 0.2796, 0.693], ["O", 0.9869, 0.8456, 0.9095], ["Hf", 0.8371, 0.5185, 0.8072], ["O", 0.1659, 0.3315, 0.9623], ["Zn", 0.4945, 0.7002, 0.7405], ["O", 0.3714, 0.7531, 0.7701], ["O", 0.4864, 0.0845, 0.8608], ["O", 0.9989, 0.8654, 0.7151], ["Hf", 0.5119, 0.5885, 0.8756], ["O", 0.9048, 0.691, 0.8369], ["O", 0.835, 0.1719, 0.6605], ["O", 0.7181, 0.4649, 0.7092], ["O", 0.8247, 0.1647, 0.9645], ["O", 0.011, 0.0047, 0.662], ["O", 0.7615, 0.3568, 0.838], ["O", 0.799, 0.42, 0.7638], ["Hf", 0.9798, 0.1133, 0.8734], ["O", 0.8289, 0.9986, 0.7065], ["O", 0.5976, 0.62, 0.8292], ["O", 0.1833, 0.6795, 0.8674], ["O", 0.6714, 0.6868, 0.7259], ["O", 0.8958, 0.214, 0.7749], ["Hf", 0.8001, 0.7992, 0.8171], ["O", 0.2473, 0.9112, 0.8984], ["Hf", 0.702, 0.0416, 0.7771], ["Hf", 0.6898, 0.0739, 0.931], ["Zn", 0.8532, 0.3623, 0.8761], ["O", 0.5051, 0.9071, 0.9096], ["O", 0.0358, 0.5634, 0.7943], ["O", 0.8315, 0.6835, 0.6603], ["Hf", 0.6586, 0.5062, 0.7504], ["O", 0.8553, 0.9339, 0.8501], ["O", 0.2408, 0.8294, 0.7141], ["O", 0.7539, 0.2728, 0.9139], ["Hf", 0.8508, 0.3977, 0.6916], ["Hf", 0.4545, 0.7096, 0.8113], ["O", 0.692, 0.0798, 0.8194], ["O", 0.5406, 0.0932, 0.7758], ["O", 0.0017, 0.9811, 0.9608], ["Zn", 0.204, 0.7439, 0.7991], ["O", 0.6583, 0.8399, 0.7907], ["Hf", 0.9904, 0.4275, 0.7547], ["Hf", 0.8098, 0.8258, 0.9312], ["O", 0.3167, 0.658, 0.6604], ["O", 0.1637, 0.9503, 0.8464], ["Hf", 0.1835, 0.0113, 0.9323], ["Zn", 0.3597, 0.8403, 0.9425], ["Hf", 0.4272, 0.3967, 0.8137], ["Zn", 0.1671, 0.6629, 0.687], ["Zn", 0.0717, 0.2726, 0.8014], ["O", 0.5084, 0.9961, 0.6595], ["Hf", 0.3327, 0.1502, 0.871], ["Hf", 0.8068, 0.8009, 0.6926], ["Hf", 0.0459, 0.7577, 0.8752], ["O", 0.5193, 0.0148, 0.9635], ["Zn", 0.1864, 0.4929, 0.8663], ["O", 0.1658, 0.8373, 0.6591], ["Hf", 0.1956, 0.9768, 0.693], ["O", 0.3408, 0.1563, 0.6616], ["O", 0.6062, 0.3948, 0.7974], ["O", 0.4715, 0.5289, 0.7733], ["O", 0.3303, 0.5249, 0.8982], ["O", 0.8157, 0.6688, 0.779], ["O", 0.4419, 0.3745, 0.8615], ["O", 0.3343, 0.6684, 0.9624], ["O", 0.1124, 0.1766, 0.8335], ["O", 0.8273, 0.6561, 0.96], ["O", 0.3734, 0.8415, 0.8232], ["Hf", 0.6549, 0.0181, 0.6901], ["O", 0.6698, 0.8412, 0.662], ["O", 0.3115, 0.1509, 0.9657], ["O", 0.9548, 0.2998, 0.7141], ["O", 0.6706, 0.666, 0.9045], ["O", 0.3118, 0.5065, 0.8277], ["O", 0.1703, 0.1892, 0.7159], ["O", 0.4906, 0.4667, 0.6614], ["O", 0.4839, 0.4866, 0.9615], ["O", 0.9678, 0.9486, 0.7897], ["O", 0.0101, 0.5546, 0.7188], ["O", 0.2628, 0.2449, 0.783], ["Zn", 0.3494, 0.508, 0.6776], ["O", 0.5641, 0.9256, 0.7312], ["Hf", 0.013, 0.1771, 0.6905], ["Hf", 0.3913, 0.8666, 0.8708], ["O", 0.6771, 0.3404, 0.6579], ["O", 0.6594, 0.3442, 0.9636], ["O", 0.1625, 0.4184, 0.7694], ["O", 0.3309, 0.5397, 0.7188], ["O", 0.6803, 0.8478, 0.9619], ["Hf", 0.836, 0.4771, 0.9373], ["Hf", 0.5808, 0.1831, 0.8205], ["Hf", 0.3784, 0.9337, 0.7476], ["O", 0.3827, 0.1807, 0.8226], ["O", 0.9978, 0.5053, 0.6585], ["O", 0.6644, 0.2007, 0.7048], ["O", 0.4696, 0.3616, 0.7293], ["O", 0.1887, 0.8524, 0.961], ["O", 0.1584, 0.3293, 0.6601], ["Hf", 0.2903, 0.3663, 0.7443], ["O", 0.501, 0.76, 0.8579], ["O", 0.2022, 0.9081, 0.7757], ["O", 0.8261, 0.0126, 0.9095], ["Zn", 0.4754, 0.3169, 0.9446], ["Zn", 0.3087, 0.4936, 0.9413], ["Zn", 0.989, 0.83, 0.7575], ["O", 0.1475, 0.122, 0.8948], ["O", 0.3829, 0.0927, 0.7171], ["O", 0.9911, 0.499, 0.9626], ["O", 0.9127, 0.5579, 0.8959]]}, "definitions": "The barrier for holes is the channel's valence edge less the insulator's, and that for electrons is the insulator's conduction edge less the channel's. By our own rule, the glass's valence edge passes over one filled level for every 20 anions, which in oxides usually puts it 0.2 to 0.7 eV under the highest, and with nitrogen can put it further. Its conduction edge passes over up to as many empty levels that are spread over fewer than ten atoms.", "run_times": ["r²SCAN and HSE06 on the channel's crystal (8 atoms): 8 s on 16 vCPUs (Intel Xeon).", "melt, quench and vibrations of the glass with PET-MAD, 6 runs (108 atoms): 2,441 to 2,652 s each on 4 vCPUs (AMD EPYC).", "r²SCAN relaxation of the glass in the DFT code, 6 runs (108 atoms): 126 to 662 s each on 16 vCPUs (AMD EPYC, Intel Xeon).", "levels of the glass in the DFT code, once with HSE06 and twice with dielectric-dependent PBE0, 6 runs (108 atoms): 443 to 1,115 s each on 16 vCPUs (AMD EPYC, Intel Xeon).", "melt and quench of the insulator on the channel with PET-MAD, 10 runs (280 atoms): 715 to 3,038 s each on 16 vCPUs (AMD EPYC, Intel Xeon).", "r²SCAN relaxation of the stack in the DFT code, 10 runs (376 atoms): 343 to 700 s each on 16 vCPUs (AMD EPYC, Intel Xeon)."]}